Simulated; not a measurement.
{"formula": "PuNi3", "space_group": "R-3m", "property": "a calculation that gave no result", "of": {"calculation": "the analysis of the shells"}, "method": {"name": "the analysis of the shells, for the crystal as relaxed in r²SCAN", "program": "dft"}, "notes": ["The remaining notes are on the crystal's structure and ground state.", "A partly filled 5f shell has several states in r²SCAN, and a calculation can end in one that is up to 0.1 eV per atom above the lowest, with another gap and another ranking of the magnetic orders. In our tests, r²SCAN's volumes for metals with moments on plutonium ran from 6% too small to 10% too large.", "The ground state's moments on plutonium are the spins alone, without the orbital moments that spin–orbit coupling brings. The real moments on plutonium, and their order, may be quite different, and in many such metals they vanish.", "DFT can miss strong correlation in the 5f bands of plutonium, so the real states at the Fermi level may be quite different.", "r²SCAN can give a metal moments that are too large, or that the real one lacks, and can choose the wrong order."], "caution": "The crystal's structure or ground state is in some doubt; see the notes after the results.", "structure": {"cell": {"a": 4.905, "c": 24.246}, "sites": [["Pu", "3a", 0, 0, 0], ["Pu", "6c", 0, 0, 0.1407], ["Ni", "3b", 0, 0, 0.5], ["Ni", "6c", 0, 0, 0.3329], ["Ni", "18h", 0.1664, 0.8336, 0.2516]], "relaxed_in": "r²SCAN", "starting_structure": "a measured one from the Crystallography Open Database"}, "ground_state": {"method": "r²SCAN", "program": "dft", "energy_above_hull_meV_per_atom": 8, "magnetic_order": "ferrimagnetic", "kind_of_order_is_decided_in_this_method": false}, "notes_on_the_results": {"notes": ["The DFT code has no result, since this run didn't finish.", "The remaining notes are on the crystal's structure and ground state.", "The magnetic order is undecided, since the lowest states are too close to rank with confidence.", "In its magnetic order, a distortion strains the crystal by up to 0.5% and shifts atoms by up to 0.04 Å, which is averaged out in the structure that is given."]}, "run_times": {"this_calculation": ["r²SCAN single point with density of states, with its SCF unconverged, 3 runs (24 atoms, 896-point k-mesh for the density of states, spin-polarised): from 7.6 min (175 k-points) to 99 min (539 k-points) on 16 vCPUs (AMD EPYC), summing to 2.4 h.", "r²SCAN single point with density of states (24 atoms, 175 k-points, 896-point k-mesh for the density of states, spin-polarised): 32 min on 32 vCPUs (Intel Xeon).", "r²SCAN single point with density of states, out of memory (24 atoms, 539 k-points, 896-point k-mesh for the density of states, spin-polarised): 5 s on 32 vCPUs (AMD EPYC).", "Together these used 56 vCPU-hours."]}}